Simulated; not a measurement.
{"material": "amorphous Zr₆₅Hf₃₅ oxide", "family": "amorphous high-κ oxides", "design": {"base": "Zr", "second": "Hf", "second_percent": 35, "third": null, "third_percent": 0, "fourth": null, "fourth_percent": 0, "nitrogen": 0}, "nominal_atomic_percent": {"Hf": 11.67, "O": 66.67, "Zr": 21.67}, "method": "One cell of this glass, which learned potentials quenched from the melt and DFT then relaxed. One cell's values scatter about the glass's. Springs kept the hot anions from pairing. So fast a quench leaves more disorder than a real glass has, and the composition may really crystallise or unmix. VASP then calculated the cells in r²SCAN+rVV10 at one k-point, without spin. A cell counts as relaxed if no force is over 0.15 eV/Å. A learned potential proposes how the ions follow a strain or a field, and directions in which it slides are pinned. That can leave one cell's modulus a fifth too high. The moduli are Voigt's averages, an upper bound. Neighbours are counted within 1.32 times the cation's usual distance to its three nearest anions, and their means are over the cations. The mean bond length averages each kind of bond's median. The formation energy is from the elements' crystals and molecules, whose runs had their own cutoff and k-meshes, with no correction. The electrons' responses are plain r²SCAN's. The spectrum is of independent electrons on a finer mesh, with the empty bands raised by HSE06's shift. Tauc's line is fitted where α is 30,000 to 200,000 per cm, and no gap is given where it ends well below the cells' lowest transitions. The index is at 633 nm, from ε∞ in a finite field, with that spectrum's dispersion.", "check_against_measurements": {"summary": "Against measurements on dense films and bulk glasses of oxides and oxynitrides, this method's mean error, and its root-mean-square error in a change, were: density 1% low and 5% (45 cases); Young's modulus 18% low and 21% (29 cases); index 1% high and 3% (34 cases); dielectric constant κ 3% low and 37% (76 cases); Tauc gap 13% low and 23% (31 cases, and 1 with no value). Over amorphous materials of all sorts, they were 1% high and 2% for 50 bond lengths, and 1% high and 13% for 53 coordination numbers. No formation energy or thermal conductivity was compared.", "properties": {"density": {"bar": "met", "least_change_taken_as_resolved": "12%"}, "Young's modulus": {"bar": "missed, with an error in a change of 21% (23% among films), against a bar of 11% and 64% for predicting no change", "least_change_taken_as_resolved": "26%"}, "refractive index": {"bar": "missed, with an error in a change of 4.1% among films, against a bar of 3.5% and 19% for predicting no change", "least_change_taken_as_resolved": "7%"}, "dielectric constant κ": {"bar": "missed, with an error in a change of 37% (45% among films), against a bar of 15% and 90% for predicting no change", "least_change_taken_as_resolved": "57%"}, "Tauc gap": {"bar": "missed, with an error in a change of 23%, against a bar of 9% and 39% for predicting no change", "least_change_taken_as_resolved": "26%"}, "mean bond length": {"bar": "missed, with an error in a change of 2.7% among films, against a bar of 2% and 22% for predicting no change", "least_change_taken_as_resolved": "4%"}, "mean coordination number": {"bar": "missed, with an error in a change of 13% (15% among films), against a bar of 10% and 69% for predicting no change", "least_change_taken_as_resolved": "17%"}}}, "known_limit": "In the comparison with measurements, five of nine films with much La or Zr had a calculated κ of 1.6 to 1.8 times the measured one, though two of LaLuO₃ had a third too little. So a rise in κ that comes from adding either may not be real.", "atoms_in_the_cell": {"Hf": 12, "O": 68, "Zr": 22}, "density_g_per_cm3": 6.818, "youngs_modulus_gpa": 158.919, "mean_coordination": 6.441, "mean_bond_length_angstrom": 2.118, "formation_energy_ev_per_atom": -3.692, "static_dielectric_constant": 19.842, "refractive_index": 2.145, "tauc_gap_ev": 5.181, "bulk_modulus_gpa": 146.785, "shear_modulus_gpa": 60.217, "electronic_dielectric_constant": 4.451, "hse06_gap_between_levels_at_gamma_ev": 5.04, "failures": [], "structure_from_the_learned_potential": {"cubic_cell_side_angstrom": 10.853, "positions_angstrom": {"Hf": [[8.616, 8.762, 1.089], [5.425, 4.111, 4.092], [3.184, 4.823, 7.346], [1.094, 8.622, 0.739], [6.318, 3.445, 7.275], [7.562, 1.038, 9.688], [2.665, 5.042, 1.783], [3.684, 6.931, 10.13], [8.826, 3.375, 4.98], [2.872, 1.533, 8.1], [9.849, 0.164, 3.525], [4.373, 9.887, 10.191]], "O": [[7.636, 10.293, 2.323], [0.466, 1.186, 4.516], [5.111, 7.356, 6.205], [2.658, 0.781, 3.013], [10.48, 3.864, 5.959], [4.142, 5.399, 3.222], [10.143, 6.585, 4.299], [4.935, 8.085, 0.45], [7.2, 4.512, 5.342], [4.503, 5.522, 0.662], [8.471, 9.892, 4.861], [7.221, 5.159, 8.023], [2.304, 6.461, 6.507], [8.211, 7.541, 10.155], [4.482, 5.457, 8.886], [4.619, 8.416, 8.744], [1.643, 3.406, 8.112], [7.783, 10.585, 8.095], [6.603, 5.165, 2.659], [10.189, 9.894, 1.8], [10.208, 7.496, 1.39], [2.255, 4.029, 5.576], [4.771, 2.334, 0.856], [9.985, 4.446, 9.074], [8.135, 7.726, 7.317], [9.481, 1.736, 9.485], [1.298, 5.407, 3.372], [7.593, 7.461, 4.833], [6.173, 10.755, 10.603], [9.878, 0.824, 6.576], [2.277, 3.113, 2.327], [2.303, 6.83, 0.831], [0.934, 2.285, 10.726], [6.474, 2.663, 2.989], [3.426, 9.845, 5.061], [10.37, 9.199, 7.246], [10.648, 6.735, 6.782], [2.918, 3.825, 10.735], [3.376, 0.832, 9.886], [8.503, 1.517, 4.421], [1.364, 10.725, 0.587], [7.289, 7.775, 2.198], [5.413, 0.053, 3.53], [4.974, 4.673, 6.18], [2.144, 9.19, 7.201], [0.031, 9.477, 4.707], [1.874, 8.695, 2.537], [0.7, 4.886, 0.983], [6.412, 2.559, 9.109], [8.291, 2.634, 7.028], [8.876, 10.223, 10.449], [4.253, 3.072, 8.079], [2.569, 1.259, 6.005], [1.943, 6.019, 9.033], [4.138, 10.614, 1.27], [6.805, 4.539, 10.749], [4.325, 0.16, 7.482], [9.2, 4.144, 3.175], [10.059, 1.612, 2.104], [6.055, 10.014, 5.799], [4.932, 8.23, 3.313], [4.169, 2.551, 4.358], [6.172, 1.84, 6.024], [2.548, 8.732, 10.083], [9.018, 5.113, 0.804], [10.783, 8.279, 9.644], [0.951, 0.908, 8.044], [7.633, 1.889, 0.736]], "Zr": [[1.084, 7.701, 8.026], [8.338, 5.503, 9.776], [0.84, 5.543, 5.38], [2.705, 1.552, 0.965], [10.424, 0.82, 0.391], [5.496, 6.78, 2.02], [7.799, 0.521, 6.196], [0.987, 4.241, 9.993], [4.23, 9.004, 6.836], [10.358, 2.425, 7.782], [7.72, 3.757, 1.679], [4.922, 3.799, 10.196], [8.979, 8.937, 8.736], [0.832, 10.658, 6.188], [4.566, 0.765, 5.343], [3.407, 9.713, 3.035], [6.714, 9.177, 3.862], [10.322, 5.737, 2.359], [9.521, 8.071, 5.546], [6.773, 6.46, 6.383], [6.027, 0.923, 1.747], [2.067, 2.435, 4.221]]}}, "structure_relaxed_by_dft": {"cubic_cell_side_angstrom": 10.844, "positions_angstrom": {"Hf": [[8.598, 8.751, 1.081], [5.431, 4.107, 4.085], [3.19, 4.827, 7.338], [1.076, 8.61, 0.745], [6.315, 3.432, 7.267], [7.546, 1.027, 9.684], [2.662, 5.04, 1.786], [3.684, 6.924, 10.117], [8.833, 3.371, 4.981], [2.869, 1.54, 8.088], [9.835, 0.167, 3.516], [4.352, 9.879, 10.186]], "O": [[7.631, 10.28, 2.324], [0.461, 1.194, 4.505], [5.113, 7.359, 6.186], [2.663, 0.787, 3.03], [10.501, 3.858, 5.934], [4.147, 5.397, 3.219], [10.137, 6.583, 4.305], [4.923, 8.082, 0.452], [7.205, 4.506, 5.328], [4.497, 5.509, 0.654], [8.462, 9.879, 4.851], [7.222, 5.147, 8.014], [2.325, 6.488, 6.527], [8.194, 7.54, 10.156], [4.49, 5.455, 8.881], [4.584, 8.396, 8.737], [1.65, 3.404, 8.112], [7.772, 10.579, 8.079], [6.607, 5.156, 2.662], [10.183, 9.884, 1.787], [10.19, 7.486, 1.395], [2.282, 4.055, 5.585], [4.767, 2.33, 0.861], [9.972, 4.417, 9.062], [8.142, 7.704, 7.317], [9.465, 1.713, 9.46], [1.306, 5.404, 3.375], [7.588, 7.457, 4.833], [6.156, 10.732, 10.594], [9.872, 0.817, 6.57], [2.265, 3.112, 2.323], [2.293, 6.823, 0.83], [0.926, 2.283, 10.721], [6.471, 2.652, 2.981], [3.405, 9.84, 5.059], [10.38, 9.187, 7.253], [10.656, 6.73, 6.793], [2.912, 3.818, 10.735], [3.377, 0.842, 9.875], [8.499, 1.515, 4.415], [1.364, 10.717, 0.591], [7.28, 7.761, 2.196], [5.398, 0.047, 3.524], [4.992, 4.683, 6.181], [2.145, 9.206, 7.196], [0.023, 9.469, 4.703], [1.865, 8.684, 2.544], [0.701, 4.879, 0.988], [6.414, 2.555, 9.096], [8.296, 2.645, 6.997], [8.852, 10.216, 10.442], [4.256, 3.075, 8.064], [2.565, 1.274, 5.999], [1.943, 6.006, 9.039], [4.12, 10.601, 1.264], [6.803, 4.526, 10.745], [4.325, 0.167, 7.472], [9.191, 4.135, 3.172], [10.035, 1.618, 2.099], [6.041, 10.0, 5.79], [4.923, 8.22, 3.306], [4.165, 2.567, 4.366], [6.169, 1.838, 6.012], [2.527, 8.721, 10.069], [9.014, 5.107, 0.797], [10.764, 8.269, 9.657], [0.954, 0.911, 8.04], [7.633, 1.873, 0.727]], "Zr": [[1.099, 7.722, 8.04], [8.328, 5.497, 9.761], [0.858, 5.559, 5.385], [2.692, 1.549, 0.963], [10.407, 0.821, 0.383], [5.488, 6.767, 2.015], [7.798, 0.519, 6.18], [0.991, 4.248, 9.984], [4.234, 9.005, 6.822], [10.352, 2.431, 7.779], [7.725, 3.744, 1.677], [4.914, 3.792, 10.186], [8.966, 8.932, 8.725], [0.837, 10.654, 6.182], [4.557, 0.77, 5.324], [3.4, 9.697, 3.037], [6.705, 9.159, 3.864], [10.311, 5.727, 2.361], [9.518, 8.065, 5.546], [6.766, 6.436, 6.375], [6.021, 0.916, 1.744], [2.06, 2.448, 4.22]]}}, "run_times": ["melt and quench on the learned potential PET-MAD-S 1.6 (with VASP's single points, to correct its pressure), 6 runs (99 to 102 atoms): 6,675 to 13,291 s each on 4 vCPUs (AMD EPYC).", "r²SCAN+rVV10 relaxation in VASP, 6 runs (99 to 102 atoms): 365 to 651 s each on 16 vCPUs (AMD EPYC).", "r²SCAN response to a field in VASP, 4 runs (99 to 102 atoms): 915 to 3,324 s each on 16 vCPUs (AMD EPYC, Intel Xeon).", "r²SCAN+rVV10 force constants in VASP, 4 runs (99 to 102 atoms): 515 to 628 s each on 16 vCPUs (AMD EPYC, Intel Xeon).", "r²SCAN+rVV10 elastic constants in VASP, 6 runs (99 to 102 atoms): 673 to 1,357 s each on 16 vCPUs (AMD EPYC, Intel Xeon).", "HSE06 levels in VASP, 4 runs (99 to 102 atoms): 175 to 256 s each on 16 vCPUs (AMD EPYC, Intel Xeon).", "r²SCAN optical spectrum in VASP, 4 runs (99 to 102 atoms): 704 to 1,111 s each on 16 vCPUs (AMD EPYC)."]}